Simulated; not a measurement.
{"formula": "GaAsO4", "space_group": "P3_121", "property": "spin–orbit splittings at the band edges", "method": {"name": "r²SCAN with spin–orbit coupling", "program": "dft", "known_error": "In our tests on 11 semiconductors with no atom heavier than tellurium, r²SCAN's split-off energies were typically 5% under the measured ones (in Carrier and Wei, arXiv:cond-mat/0403409), while its gaps are usually too narrow, and its spin splittings have had only one test against measurement (Sakano et al., arXiv:1205.3005)."}, "notes": ["The bands, and so the gap, were made self-consistent with spin–orbit coupling, with no atom moved.", "Coordinates of k are in the reciprocal axes of the conventional cell.", "The remaining notes are on the crystal's structure and ground state.", "The gap in r²SCAN is typically 20 to 30% too narrow, by our tests."], "values": {"r²SCAN_gap_without_the_coupling_eV": 4.13, "r²SCAN_gap_with_the_coupling_eV": 4.13, "valence_top_at": "near k = (0, 0.49, 0.01)", "conduction_bottom_at": "Γ", "valence_spin_splitting_meV": 1, "valence_spin_splitting_coefficient_α_eV_Å": "under 0.05", "conduction_spin_splitting_meV": 0, "conduction_spin_splitting_coefficient_α_eV_Å": "under 0.05"}, "structure": {"cell": {"a": 4.999, "c": 11.441}, "sites": [["Ga", "3a", 0.4511, 0, "1/3"], ["As", "3b", 0.4492, 0, "5/6"], ["O", "6c", 0.0801, 0.6826, 0.2835], ["O", "6c", 0.1015, 0.7044, 0.7949]], "relaxed_in": "r²SCAN", "starting_structure": "a measured one from the Crystallography Open Database"}, "ground_state": {"method": "r²SCAN", "program": "dft", "energy_above_hull_meV_per_atom": 0, "magnetic_order": "none"}, "notes_on_the_results": {"notes": ["Without the coupling, neither edge is a threefold level that lies clear of the other bands, so no split-off energy is given.", "Spins at the valence edge: the band's two branches lie within 1 meV of each other. Near M they have no splitting that is linear in k, or one with a coefficient under 0.05 eV Å.", "Spins at the conduction edge: the band's two branches lie within 1 meV of each other. Near Γ they have no splitting that is linear in k, or one with a coefficient under 0.05 eV Å."]}, "run_times": {"this_property": ["r²SCAN+SOC single point with band energies (18 atoms, 50 k-points, with a search for the band edges): 5.6 min on 16 vCPUs (AMD EPYC)."]}}